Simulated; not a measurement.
{"formula": "Tl3Y2NpTe6", "space_group": "C2/m", "property": "effective masses", "method": {"name": "r²SCAN+rVV10 without spin–orbit coupling or phonons, as the bare bands' conductivity masses, averaged over each edge's carriers at 300 K", "program": "The DFT code and BoltzTraP2 26.3.1", "known_error": "We have no test on magnets or on f bands, whose masses depend strongly on the functional."}, "notes": ["A carrier's mass is the harmonic mean over directions.", "The distance to the next band is the least at one k-point, among the states within 0.1 eV of the edge.", "The moments are held in their order, which a real crystal may have lost at 300 K. Another order, even of nearly the same energy, can halve or double a heavy mass.", "In reality an actinide's 5f bands are much changed by spin–orbit coupling and by correlation, which are left out, so the figures for any edge that is made of them are only a rough guide.", "The remaining notes are on the crystal's structure and ground state.", "A partly filled 5f shell has several states in r²SCAN, and a calculation can end in one that is up to 0.1 eV per atom above the lowest, with another gap and another ranking of the magnetic orders.", "The ground state's moments on neptunium are the spins alone, without the orbital moments that spin–orbit coupling brings. The real moments on neptunium, and their order, may be quite different, or they may vanish.", "With moments on an open 5f shell, the gap in r²SCAN+rVV10 was typically one to two thirds of HSE06's in our tests, both without spin–orbit coupling, which may narrow them.", "With spin–orbit coupling a gap in r²SCAN+rVV10 is usually too narrow, so it needn't be nearer the real one than the gap without.", "r²SCAN+rVV10 can choose the wrong magnetic order, or give one to a crystal that really has none."], "caution": "The crystal's structure or ground state is in some doubt; see the notes after the results.", "structure": {"cell": {"a": 7.72, "b": 13.366, "c": 8.462, "beta": 107.7}, "sites": [["Tl", "2a", 0, 0, 0], ["Tl", "4g", 0, 0.3358, 0], ["Y", "4h", 0, 0.167, 0.5], ["Np", "2d", 0, 0.5, 0.5], ["Te", "4i", 0.2321, 0, 0.7159], ["Te", "8j", 0.2426, 0.3302, 0.718]], "relaxed_in": "r²SCAN+rVV10", "starting_structure": "a calculated one from the Alexandria database"}, "values": {"electron_mass_mₑ": 0.58, "electron_masses_by_direction_mₑ": {"along a": 0.38, "along b": 0.4, "normal to the ab plane": 41}, "electron_density_of_states_mass_mₑ": 2.8, "effective_density_of_conduction_states_at_300_K_per_cm3": 1.1e+20, "distance_to_the_next_conduction_band_of_its_spin_eV": 0.1, "hole_mass_mₑ": 0.29, "hole_masses_by_direction_mₑ": {"at 2° from the normal to the ab plane": 0.21, "along b": 0.35, "at 2° from a": 0.36}, "hole_density_of_states_mass_mₑ": 0.28, "effective_density_of_valence_states_at_300_K_per_cm3": 3.8e+18, "distance_to_the_next_valence_band_of_its_spin_eV": 0.2}, "ground_state": {"method": "r²SCAN+rVV10", "program": "dft", "energy_above_hull_meV_per_atom": 2, "magnetic_order": "antiferromagnetic", "kind_of_order_is_decided_in_this_method": false}, "notes_on_the_results": {"notes": ["The magnetic cell is twice as large as the crystal's primitive cell. That folds the bands, so the next band can be the same one, brought from another wavevector.", "The remaining notes are on the crystal's structure and ground state.", "The magnetic order is undecided, since the lowest states are too close to rank with confidence.", "The ground state's band edges weren't searched for again with spin–orbit coupling, so its gap with that may be too wide."]}, "run_times": {"this_property": ["r²SCAN+rVV10 single point with band energies, 7 runs (24 atoms, 50 k-points, spin-polarised): from 2.2 min (bands at 1 k-point) to 12 min (bands at 320 k-points) on 16 vCPUs (Intel Xeon), summing to 56 min.", "BoltzTraP2, band interpolation and Boltzmann transport (24 atoms, 24 bands, 690 irreducible k-points): 18 s on 4 vCPUs (AMD EPYC).", "Together these used 15 vCPU-hours."]}}